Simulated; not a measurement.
{"series": "Displacing an atom X, bonded to 3 A, in crystals AX2 of the 2H structure, with the kick's direction fixed (about 3° off [0 0 0 1], 47° from pointing at a bonded neighbour)", "what_changes": "the crystal", "about": "These values are gathered from the members' own records, and the series may have further members that aren't given here. A pair of members is compared in the methods that have both. The methods disagree on it if two put it in opposite orders, each by more than any stated margin, and it's otherwise too close to tell if one is within that margin. Signs are counted likewise. A percentage is null where the mean size is within the margin. Agreement between methods doesn't show that they're right.", "quantities": [{"quantity": "the threshold displacement energy for any lasting damage, in eV", "methods_and_checks": ["Molecular dynamics in r²SCAN, in VASP, from rest, in cells of about 140 to 200 atoms. The damage may be among any of the crystal's elements, and not only the struck one. In crystals of this sort these thresholds haven't been checked against measurements. In oxides, the same method's least thresholds for O came out 60% and 72% under two measured ones."], "members": [{"member": "S in MoS2", "note": "This is the bulk crystal, in which the next layer stops an atom that would leave a monolayer.", "r²SCAN": 31.1}, {"member": "S in WS2", "note": "This is the bulk crystal, in which the next layer stops an atom that would leave a monolayer. At 35.7 eV the total energy drifted by -1.5 eV, or 4% of the kick.", "r²SCAN": 34.2}, {"member": "Se in WSe2", "note": "The site that is emptied is one of W. This is the bulk crystal, in which the next layer stops an atom that would leave a monolayer.", "r²SCAN": 41.0}]}, {"quantity": "the threshold displacement energy for a vacancy and an interstitial, in eV", "methods_and_checks": ["Molecular dynamics in r²SCAN, in VASP, from rest, in cells of about 140 to 200 atoms. The damage may be among any of the crystal's elements, and not only the struck one. In crystals of this sort these thresholds haven't been checked against measurements. In oxides, the same method's least thresholds for O came out 60% and 72% under two measured ones."], "members": [{"member": "S in MoS2", "note": "This is the bulk crystal, in which the next layer stops an atom that would leave a monolayer.", "r²SCAN": 31.1}, {"member": "S in WS2", "note": "This is the bulk crystal, in which the next layer stops an atom that would leave a monolayer. At 35.7 eV the total energy drifted by -1.5 eV, or 4% of the kick.", "r²SCAN": 34.2}, {"member": "Se in WSe2", "note": "The site that is emptied is one of W. This is the bulk crystal, in which the next layer stops an atom that would leave a monolayer.", "r²SCAN": 41.0}]}, {"quantity": "the energy stored in the relaxed damage that the weakest damaging kick leaves, in eV", "methods_and_checks": ["Single points in VASP, without spin, on the damage that r²SCAN's molecular dynamics left, relaxed in r²SCAN. The members' damage may be of different kinds. These energies haven't been checked against measurements."], "members": [{"member": "S in MoS2", "note": "This is the bulk crystal, in which the next layer stops an atom that would leave a monolayer.", "r²SCAN": 6.79, "PBEsol": 6.21, "RPBE": 6.48, "HSE06": 6.73}, {"member": "S in WS2", "note": "This is the bulk crystal, in which the next layer stops an atom that would leave a monolayer. At 35.7 eV the total energy drifted by -1.5 eV, or 4% of the kick.", "r²SCAN": 6.51, "PBEsol": 6.06, "RPBE": 6.38, "HSE06": 6.57}, {"member": "Se in WSe2", "note": "The site that is emptied is one of W. This is the bulk crystal, in which the next layer stops an atom that would leave a monolayer.", "r²SCAN": 8.15, "PBEsol": 7.94, "RPBE": 8.1, "HSE06": 8.96}], "agreement": {"margin": 0.2, "all methods": {"on_each_member's_sign": {"agree": 3, "disagree": 0}, "on_each_pair's_order": {"agree": 2, "disagree": 0, "too_close_to_tell": 1}}, "PBEsol against r²SCAN": {"on_each_member's_sign": {"agree": 3, "disagree": 0}, "on_each_pair's_order": {"agree": 2, "disagree": 0, "too_close_to_tell": 1}, "mean_difference": -0.413, "mean_absolute_difference_as_percent_of_the_mean_size": 5.8, "mean_absolute_difference_in_changes_between_members_as_percent_of_their_mean_size": 22.6}, "RPBE against r²SCAN": {"on_each_member's_sign": {"agree": 3, "disagree": 0}, "on_each_pair's_order": {"agree": 2, "disagree": 0, "too_close_to_tell": 1}, "mean_difference": -0.163, "mean_absolute_difference_as_percent_of_the_mean_size": 2.3, "mean_absolute_difference_in_changes_between_members_as_percent_of_their_mean_size": 15.9}, "HSE06 against r²SCAN": {"on_each_member's_sign": {"agree": 3, "disagree": 0}, "on_each_pair's_order": {"agree": 2, "disagree": 0, "too_close_to_tell": 1}, "mean_difference": 0.27, "mean_absolute_difference_as_percent_of_the_mean_size": 4.3, "mean_absolute_difference_in_changes_between_members_as_percent_of_their_mean_size": 53.0}}}]}